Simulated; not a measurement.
{"series": "Ions by the loss of SH from B(SH)ₙ, in the gas", "what_changes": "the number of SH ligands, n", "about": "These values are gathered from the members' own records, and the series may have further members that aren't given here. A pair of members is compared in the methods that have both. The methods disagree on it if two put it in opposite orders, each by more than any stated margin, and it's otherwise too close to tell if one is within that margin. Signs are counted likewise. A percentage is null where the mean size is within the margin. Agreement between methods doesn't show that they're right.", "quantities": [{"quantity": "the threshold at 0 K of dissociative attachment, with the electron on what is lost, in eV", "methods_and_checks": ["A threshold is the least energy that an electron has to bring for the parts at rest, with no barrier or resonance calculated, and a negative one means that the step gives out energy. Single points in PySCF, in a triple-zeta basis with diffuse functions (quadruple zeta for CCSD(T)), on ωB97X-D3(BJ) structures, with a shared spin–orbit shift and, unless the value is vertical, zero-point energy. A member may never have been made. Each ion has the lowest form that any start reached. Other isomers weren't searched for, and may lie lower. Thresholds of attachment aren't checked against measurements."], "members": [{"member": "e⁻ + B(SH) → B + SH⁻", "ωB97M-V": 1.91, "PBE0-D3(BJ)": 1.92, "r²SCAN-D4": 1.86, "B2GP-PLYP-D3(BJ)": 1.82, "CCSD(T)": 1.82}, {"member": "e⁻ + B(SH)2 → B(SH) + SH⁻", "ωB97M-V": 1.08, "PBE0-D3(BJ)": 1.57, "r²SCAN-D4": 1.63, "B2GP-PLYP-D3(BJ)": 1.33, "CCSD(T)": 1.03}, {"member": "e⁻ + B(SH)3 → B(SH)2 + SH⁻", "ωB97M-V": 2.08, "PBE0-D3(BJ)": 2.04, "r²SCAN-D4": 1.88, "B2GP-PLYP-D3(BJ)": 2.07, "CCSD(T)": 2.03}], "agreement": {"margin": 0.05, "all methods": {"on_each_member's_sign": {"agree": 3, "disagree": 0}, "on_each_pair's_order": {"agree": 2, "disagree": 0, "too_close_to_tell": 1}}, "PBE0-D3(BJ) against ωB97M-V": {"on_each_member's_sign": {"agree": 3, "disagree": 0}, "on_each_pair's_order": {"agree": 3, "disagree": 0}, "mean_difference": 0.153, "mean_absolute_difference_as_percent_of_the_mean_size": 10.7, "mean_absolute_difference_in_changes_between_members_as_percent_of_their_mean_size": 53.0}, "r²SCAN-D4 against ωB97M-V": {"on_each_member's_sign": {"agree": 3, "disagree": 0}, "on_each_pair's_order": {"agree": 2, "disagree": 0, "too_close_to_tell": 1}, "mean_difference": 0.1, "mean_absolute_difference_as_percent_of_the_mean_size": 15.8, "mean_absolute_difference_in_changes_between_members_as_percent_of_their_mean_size": 75.0}, "B2GP-PLYP-D3(BJ) against ωB97M-V": {"on_each_member's_sign": {"agree": 3, "disagree": 0}, "on_each_pair's_order": {"agree": 3, "disagree": 0}, "mean_difference": 0.05, "mean_absolute_difference_as_percent_of_the_mean_size": 6.9, "mean_absolute_difference_in_changes_between_members_as_percent_of_their_mean_size": 34.0}, "CCSD(T) against ωB97M-V": {"on_each_member's_sign": {"agree": 3, "disagree": 0}, "on_each_pair's_order": {"agree": 3, "disagree": 0}, "mean_difference": -0.0633, "mean_absolute_difference_as_percent_of_the_mean_size": 3.7, "mean_absolute_difference_in_changes_between_members_as_percent_of_their_mean_size": 4.0}}}, {"quantity": "the threshold at 0 K of dissociative ionisation, in eV", "methods_and_checks": ["A threshold is the least energy that an electron has to bring for the parts at rest, with no barrier or resonance calculated, and a negative one means that the step gives out energy. Single points in PySCF, in a triple-zeta basis with diffuse functions (quadruple zeta for CCSD(T)), on ωB97X-D3(BJ) structures, with a shared spin–orbit shift and, unless the value is vertical, zero-point energy. A member may never have been made. Each ion has the lowest form that any start reached. Other isomers weren't searched for, and may lie lower. The check that follows covers only the members that are marked as within it. On 16 measured thresholds of dissociative ionisation (of halomethanes, three hydrides and three carbonyls), ωB97M-V is off by a mean of 0.25 eV (2.1%), which passes the limit of 3% that was set beforehand, as do its trends."], "members": [{"member": "e⁻ + B(SH) → B⁺ + SH + 2 e⁻", "ωB97M-V": 12.43, "PBE0-D3(BJ)": 12.76, "r²SCAN-D4": 12.83, "B2GP-PLYP-D3(BJ)": 12.46, "CCSD(T)": 12.3}, {"member": "e⁻ + B(SH)2 → B(SH)⁺ + SH + 2 e⁻", "ωB97M-V": 12.5, "PBE0-D3(BJ)": 12.68, "r²SCAN-D4": 12.61, "B2GP-PLYP-D3(BJ)": 12.47, "CCSD(T)": 12.48}, {"member": "e⁻ + B(SH)3 → B(SH)2⁺ + SH + 2 e⁻", "ωB97M-V": 11.16, "PBE0-D3(BJ)": 11.28, "r²SCAN-D4": 11.19, "B2GP-PLYP-D3(BJ)": 11.15, "CCSD(T)": 11.23}], "agreement": {"margin": 0.05, "all methods": {"on_each_member's_sign": {"agree": 3, "disagree": 0}, "on_each_pair's_order": {"agree": 2, "disagree": 1}}, "PBE0-D3(BJ) against ωB97M-V": {"on_each_member's_sign": {"agree": 3, "disagree": 0}, "on_each_pair's_order": {"agree": 2, "disagree": 1}, "mean_difference": 0.21, "mean_absolute_difference_as_percent_of_the_mean_size": 1.7, "mean_absolute_difference_in_changes_between_members_as_percent_of_their_mean_size": 15.7}, "r²SCAN-D4 against ωB97M-V": {"on_each_member's_sign": {"agree": 3, "disagree": 0}, "on_each_pair's_order": {"agree": 2, "disagree": 1}, "mean_difference": 0.18, "mean_absolute_difference_as_percent_of_the_mean_size": 1.5, "mean_absolute_difference_in_changes_between_members_as_percent_of_their_mean_size": 27.6}, "B2GP-PLYP-D3(BJ) against ωB97M-V": {"on_each_member's_sign": {"agree": 3, "disagree": 0}, "on_each_pair's_order": {"agree": 2, "disagree": 0, "too_close_to_tell": 1}, "mean_difference": -0.00333, "mean_absolute_difference_as_percent_of_the_mean_size": 0.2, "mean_absolute_difference_in_changes_between_members_as_percent_of_their_mean_size": 4.5}, "CCSD(T) against ωB97M-V": {"on_each_member's_sign": {"agree": 3, "disagree": 0}, "on_each_pair's_order": {"agree": 3, "disagree": 0}, "mean_difference": -0.0267, "mean_absolute_difference_as_percent_of_the_mean_size": 0.6, "mean_absolute_difference_in_changes_between_members_as_percent_of_their_mean_size": 14.9}}}, {"quantity": "the threshold at 0 K of dissociative attachment, with the electron on what remains, in eV", "methods_and_checks": ["A threshold is the least energy that an electron has to bring for the parts at rest, with no barrier or resonance calculated, and a negative one means that the step gives out energy. Single points in PySCF, in a triple-zeta basis with diffuse functions (quadruple zeta for CCSD(T)), on ωB97X-D3(BJ) structures, with a shared spin–orbit shift and, unless the value is vertical, zero-point energy. A member may never have been made. Each ion has the lowest form that any start reached. Other isomers weren't searched for, and may lie lower. Thresholds of attachment aren't checked against measurements."], "members": [{"member": "e⁻ + B(SH) → B⁻ + SH", "ωB97M-V": 3.86, "PBE0-D3(BJ)": 3.65, "r²SCAN-D4": 3.49, "B2GP-PLYP-D3(BJ)": 3.77, "CCSD(T)": 3.82}, {"member": "e⁻ + B(SH)2 → B(SH)⁻ + SH", "ωB97M-V": 2.97, "PBE0-D3(BJ)": 3.11, "r²SCAN-D4": 3.07, "B2GP-PLYP-D3(BJ)": 3.05, "CCSD(T)": 2.89}, {"member": "e⁻ + B(SH)3 → B(SH)2⁻ + SH", "ωB97M-V": 3.2, "PBE0-D3(BJ)": 3.21, "r²SCAN-D4": 3.12, "B2GP-PLYP-D3(BJ)": 3.2, "CCSD(T)": 3.1}], "agreement": {"margin": 0.05, "all methods": {"on_each_member's_sign": {"agree": 3, "disagree": 0}, "on_each_pair's_order": {"agree": 2, "disagree": 0, "too_close_to_tell": 1}}, "PBE0-D3(BJ) against ωB97M-V": {"on_each_member's_sign": {"agree": 3, "disagree": 0}, "on_each_pair's_order": {"agree": 3, "disagree": 0}, "mean_difference": -0.02, "mean_absolute_difference_as_percent_of_the_mean_size": 3.6, "mean_absolute_difference_in_changes_between_members_as_percent_of_their_mean_size": 39.3}, "r²SCAN-D4 against ωB97M-V": {"on_each_member's_sign": {"agree": 3, "disagree": 0}, "on_each_pair's_order": {"agree": 2, "disagree": 0, "too_close_to_tell": 1}, "mean_difference": -0.117, "mean_absolute_difference_as_percent_of_the_mean_size": 5.5, "mean_absolute_difference_in_changes_between_members_as_percent_of_their_mean_size": 52.8}, "B2GP-PLYP-D3(BJ) against ωB97M-V": {"on_each_member's_sign": {"agree": 3, "disagree": 0}, "on_each_pair's_order": {"agree": 3, "disagree": 0}, "mean_difference": -0.00333, "mean_absolute_difference_as_percent_of_the_mean_size": 1.7, "mean_absolute_difference_in_changes_between_members_as_percent_of_their_mean_size": 19.1}, "CCSD(T) against ωB97M-V": {"on_each_member's_sign": {"agree": 3, "disagree": 0}, "on_each_pair's_order": {"agree": 3, "disagree": 0}, "mean_difference": -0.0733, "mean_absolute_difference_as_percent_of_the_mean_size": 2.2, "mean_absolute_difference_in_changes_between_members_as_percent_of_their_mean_size": 6.7}}}]}